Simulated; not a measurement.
{"formula": "ScZrNS", "space_group": "R3m", "property": "orbital make-up of the electronic states", "method": {"name": "r²SCAN, with Löwdin's projections of the states", "program": "our DFT code", "known_error": "In our tests on 61 crystals, our DFT code and VASP agreed within 0.05 eV on a centre and 1 point on a share nine times in ten, but another choice of orbitals often changes a share by 10 to 60% of itself, and typically moves a centre by 0.1 eV, or by 0.3 for an early metal's d and 0.7 for a metal's p."}, "notes": ["Our DFT code projects the states on free atoms' orbitals, made orthogonal by Löwdin's method, and our own script averages over energy, so counts and shares are approximate.", "A shell's centre is the mean energy of the middle 80% of its filled states, over all its element's atoms, and its marks are the means around their 10% and 90% points. Its count includes its share of the bonds, so a formally empty shell has one too.", "What a shell has below the lowest energy that is counted, as in the 2s bands of N, O and F, is left out, so its count can be short.", "Energies are from the Fermi level, and states are counted down to −12 eV. A shell may have gaps between its marks, so its centre is a mean and needn't be a level. Weight in a distant band can pull a mark far out, and the centre too.", "Densities of states are of both spins, and are converged to about 5%, except beside narrow peaks and in dips. Those at the Fermi level are averaged over about 0.1 eV, so beside a steep edge they take in its tail.", "The rest of the states lies in shells that aren't named, such as most elements' outer s, or in no orbital, as between the atoms. Most metals' empty p shells aren't projected on, so their neighbours' counts and shares take in part of that weight.", "The d shell of Sc is wide enough to take in part of the neighbours' states, so its weight in the filled states and at the Fermi level can be too high."], "caution": "The crystal's structure or ground state is in some doubt; see the notes after the results.", "values": {"filled_shells": {"Sc 3d": {"electrons_per_atom": 1.7, "centre_eV": -3.16, "lower_mark_eV": -6.2, "upper_mark_eV": -0.6}, "Zr 4d": {"electrons_per_atom": 2.6, "centre_eV": -3.86, "lower_mark_eV": -6.5, "upper_mark_eV": -0.8}, "N 2p": {"electrons_per_atom": 4.1, "centre_eV": -5.07, "lower_mark_eV": -6.4, "upper_mark_eV": -4.0}, "S 3p": {"electrons_per_atom": 4.7, "centre_eV": -5.15, "lower_mark_eV": -6.9, "upper_mark_eV": -3.4}}, "states_at_the_fermi_level_per_eV_per_atom": 0.15, "mean_states_per_eV_per_atom_in_ranges_from_the_fermi_level": {"−1.5 to 0 eV": 0.28, "−0.3 to 0 eV": 0.11, "0 to 0.3 eV": 0.28, "0 to 1.5 eV": 0.51}, "shares_at_the_fermi_level_percent": {"Zr 4d": 50, "Sc 3d": 34, "N 2p": 5, "S 3p": 4, "the rest": 7}, "states_at_the_fermi_level_per_eV_per_atom_of_its_element": {"Sc 3d": 0.21, "Zr 4d": 0.31, "N 2p": 0.031, "S 3p": 0.021}}, "structure": {"cell": {"a": 3.357, "c": 18.096}, "sites": [["Sc", "3a", 0, 0, 0], ["Zr", "3a", 0, 0, 0.2013], ["N", "3a", 0, 0, 0.5986], ["S", "3a", 0, 0, 0.7681]], "relaxed_in": "r²SCAN", "starting_structure": "a calculated one from the Alexandria database"}, "ground_state": {"method": "r²SCAN", "program": "our DFT code", "energy_above_hull_meV_per_atom": 103, "magnetic_order": "none"}, "notes_on_the_results": {"notes": ["Within 1.5 eV of the Fermi level the density of states, per eV and atom and averaged over about 0.1 eV, is highest (0.85) at +1.05 eV. Within 1.5 eV of the Fermi level it is lowest (0.097) at −0.10 eV.", "The remaining notes are on the crystal's structure and ground state.", "The ground state's bands, in r²SCAN, touch or overlap only slightly, and that functional can close a real gap."]}, "run_times": {"this_property": ["Our DFT code, r²SCAN single point with density of states (4 atoms, 12×12×12 k-mesh, 23×23×23 k-mesh for the density of states): 9 s on 16 vCPUs (AMD EPYC)."]}}